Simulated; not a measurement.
{"formula": "MgAs2", "space_group": "P2_1/c", "property": "relaxed structure and formation energy", "method": {"name": "r²SCAN+rVV10", "program": "dft"}, "notes": ["A learned potential took the relaxation's first steps, and DFT finished it. No distortion of lower symmetry was looked for, except any that an order of spins or orbitals brings, so the crystal may be unstable against one.", "The hull is built from a list of measured and predicted phases of these elements, in the same method. Most of those were relaxed by a learned potential and then loosely by DFT, which in a few left the potential's cell as it was.", "A label such as Mg1 counts that element's sites, in the structure's order.", "The formation energy is relative to hcp Mg and grey As."], "caution": "Some of these results are doubtful; see the notes after them.", "structure": {"cell": {"a": 9.759, "b": 7.988, "c": 8.343, "beta": 102.45}, "sites": [["Mg", "4e", 0.0732, 0.2498, 0.3881], ["Mg", "4e", 0.3862, 0.608, 0.2235], ["As", "4e", 0.0848, 0.7321, 0.9016], ["As", "4e", 0.2332, 0.5202, 0.4403], ["As", "4e", 0.2507, 0.5032, 0.9267], ["As", "4e", 0.379, 0.5624, 0.713]], "relaxed_in": "r²SCAN+rVV10", "before_relaxation": {"source": "a guess, made by putting other elements into another crystal's structure, and relaxing or resizing it with learned potentials", "space_group": "P2_1/c", "cell": {"a": 9.733, "b": 8.084, "c": 8.388, "beta": 102.49}, "sites": [["Mg", "4e", 0.0776, 0.2477, 0.393], ["Mg", "4e", 0.3883, 0.6092, 0.224], ["As", "4e", 0.0811, 0.7418, 0.8967], ["As", "4e", 0.2368, 0.5184, 0.4414], ["As", "4e", 0.2455, 0.5125, 0.9289], ["As", "4e", 0.379, 0.565, 0.7169]]}}, "values": {"formation_energy_eV_per_atom": -0.374, "energy_above_hull_meV_per_atom": 87, "cohesive_energy_eV_per_atom": 3.02, "band_gap_eV": 0.66, "gap_is_direct": true, "least_direct_gap_eV": 0.66, "density_g_per_cm3": 3.64, "volume_Å3_per_atom": 26.46, "magnetic_order": "none", "dimensions_of_bonding": 3, "is_polar": false, "nearest_neighbours_Å": {"As–As": 2.42, "Mg–As": 2.57}, "neighbours": {"Mg1": "4 As at 2.57 to 2.65 Å [MgAs₄ tetrahedron, angles 105 to 114°]", "Mg2": "4 As (1 at 2.62, 1 at 2.63 and 2 at 2.68 Å) [MgAs₄ tetrahedron, angles 105 to 123°]", "As1": "2 As at 2.42 and 2.43 Å and 2 Mg at 2.57 and 2.58 Å", "As2": "2 As at 2.43 Å and 2 Mg at 2.65 and 2.68 Å", "As3": "2 As at 2.42 and 2.44 Å and 2 Mg at 2.64 and 2.68 Å", "As4": "2 As at 2.43 and 2.44 Å and 2 Mg at 2.62 and 2.63 Å"}, "lowest_mixture_of_other_formulas": [{"formula": "MgAs4", "space_group": "P4_12_12", "share_of_atoms": 0.667, "formation_energy_eV_per_atom": -0.303, "structure_is_from": "the Materials Project"}, {"formula": "Mg3As2", "space_group": "Ia-3", "share_of_atoms": 0.333, "formation_energy_eV_per_atom": -0.78, "structure_is_from": "the Materials Project"}], "energy_above_that_mixture_meV_per_atom": 87}, "notes_on_the_results": {"notes": ["With a gap as narrow as this crystal's, r²SCAN+rVV10 can put the wrong valley lowest, as it does in Ge.", "Through its 4 As, each Mg shares corners with 4 Mg (Mg–As–Mg 108 to 122°).", "Another structure of this formula, one from Alexandria in space group I4_122, lies 39 meV per atom below the crystal. That structure has a formation energy of −0.413 eV per atom and 23.7 Å³ per atom, and is listed with 6 atoms in its primitive cell. On its own mesh of k-points, that structure's gap is 1.1 eV in r²SCAN+rVV10.", "The relaxed crystal is itself among the listed phases, one built by analogy with a form of ZnAs₂.", "No moments survive from a start with parallel spins.", "The band gap is direct, at Γ. The valence bands are as high at a point near k = (0, 0.41, 0), to within 0.01 eV. Here k is in the reciprocal axes of the conventional cell.", "At its size, the gap in r²SCAN+rVV10 is typically 20 to 40% too narrow, by our tests, and can be under half the real one."], "on_the_method": {"known_error": "On compounds with a large volume per atom in our tests, it missed measured formation enthalpies by 0.06 eV per atom and volumes by 1.7% on average. Its competing phases and elements may have used any of our builds. Put on one zero, their energies agreed within 0.13 meV per atom in nine of ten, but about one magnetic run in fifty ended in another state."}}, "run_times": {"relaxation_and_ground_state": ["The learned potential PET-MAD, first guess at the structure, which DFT may not use (24 atoms): 15 s on 4 vCPUs (AMD EPYC).", "r²SCAN+rVV10 single point, 2 runs (24 atoms): 18 s (60 k-points) and 19 s (18 k-points, spin-polarised) on 16 vCPUs (AMD EPYC).", "r²SCAN+rVV10 relaxation (24 atoms, 30 k-points, 7 steps): 24 s on 16 vCPUs (AMD EPYC).", "r²SCAN+rVV10 single point with band energies, 2 runs (24 atoms, 40 k-points): 19 s (bands at 29 k-points) and 50 s (bands at 97 k-points) on 16 vCPUs (AMD EPYC).", "Together these used 36 vCPU-minutes."]}}